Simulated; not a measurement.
{"formula": "Pd4Cu3As", "space_group": "I4/mmm", "property": "Bader charges", "method": {"name": "r²SCAN, with Bader's analysis of the density", "program": "our DFT code", "known_error": "In our tests on over 100 crystals, our DFT code's and VASP's mean charges of an element differed by 0.01 e in the median, and by about 0.3 e at most, in perchlorates, where our DFT code's match a calculation with all the electrons."}, "notes": ["Sites are numbered by element in the order of the structure's list, and are given only where an element's atoms differ by 0.05 e or more.", "A Bader charge is not an oxidation state: in a salt it's usually smaller, and in an alloy it also counts how the atoms share the space.", "Our own script averages the atoms' charges, and gives any maximum of the density on a bond between two like atoms of a non-metal or metalloid to those atoms.", "Electrons between the atoms, as in an electride, count as an atom's unless the density has a maximum there."], "structure": {"cell": {"a": 4.389, "c": 11.351}, "sites": [["Pd", "8g", 0, 0.5, 0.1238], ["Cu", "2a", 0, 0, 0], ["Cu", "4e", 0, 0, 0.246], ["As", "2b", 0, 0, 0.5]], "relaxed_in": "r²SCAN", "starting_structure": "a calculated one from the Alexandria database"}, "values": {"mean_charges_e": {"Pd": -0.22, "Cu": 0.25, "As": 0.12}, "charges_of_unlike_sites_e": {"Cu1": 0.28, "Cu2": 0.23}, "mean_basin_volumes_Å3": {"Pd": 15.4, "Cu": 11.1, "As": 14.4}}, "ground_state": {"method": "r²SCAN", "program": "our DFT code", "energy_above_hull_meV_per_atom": 41, "magnetic_order": "none"}, "run_times": {"this_property": ["Our DFT code, r²SCAN single point with Bader charges (8 atoms, 864 k-points): 38 s on 4 vCPUs (Intel Xeon)."]}}